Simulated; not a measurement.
{"formula": "CsNaTe", "space_group": "P4/nmm", "property": "doping limits", "method": {"name": "r²SCAN+rVV10 supercells of the charged native defects, at one k-point, corrected for their size, and set against HSE06's band edges", "program": "VASP 6.6.1, with our DFT code for the band edges and the permittivity, and pydefect 0.10.1 for the correction", "known_error": "Where two crystals' limits differed by 0.75 eV or more, the one with the lower value had reached the higher measured carrier density in 26 of 26 p-type pairs, mostly against three oxides, and 36 of 47 n-type ones, and in wide gaps the limits can be too hopeful by 0.7 eV or more."}, "notes": ["The limits are from vacancies of Cs, Na and Te; interstitial Cs, Na and Te; the antisites Te on Cs, Te on Na, Cs on Te and Na on Te. Net charges are in brackets, with any spin. With its electrons paired, each is taken at its usual charges, or, if it has none, at growing charges of both signs, up to one that is too great for it, and beyond 4 only as far as its ions' full charges lead. Unpaired electrons are tried where one of those states has a level for them. A listed state needn't be the defect's stable one anywhere in the gap, and at a high charge may include carriers that the host traps beside it. The supercell has 48 atoms, and its images lie 13.6 Å apart. There, at one mean-value k-point, away from Γ, VASP relaxed 57 defect structures with PBEsol, and then, with r²SCAN+rVV10, each defect's best at each charge that it held. A relaxation stops, often at its first step in the second functional, once it is predicted to gain under 4 meV more in the first or 8 meV in the second, and that gain is counted. One that runs out of steps may have up to 50 meV left. The size correction (after Kumagai and Oba) uses a static permittivity of 7.3 to 7.6 by axis.", "A limit is the Fermi level at which the first of these native defects costs nothing, and says nothing of whether a dopant dissolves or is shallow.", "The remaining notes are on the crystal's structure and ground state.", "The gap in r²SCAN+rVV10 is typically 20 to 30% too narrow, by our tests.", "With spin–orbit coupling a gap in r²SCAN+rVV10 is usually too narrow, so it needn't be nearer the real one than the gap without."], "caution": "The crystal's structure or ground state is in some doubt; see the notes after the results.", "values": {"host_band_gap_eV": 2.9, "p_type_limit_above_valence_band_eV": -0.26, "n_type_limit_below_conduction_band_eV": -0.41, "growth_for_these_limits": "the best for each doping"}, "structure": {"origin_choice": 2, "cell": {"a": 5.278, "c": 8.508}, "sites": [["Cs", "2c", 0.25, 0.25, 0.3449], ["Na", "2a", 0.75, 0.25, 0], ["Te", "2c", 0.25, 0.25, 0.7998]], "relaxed_in": "r²SCAN+rVV10", "starting_structure": "a calculated one from the Materials Project"}, "ground_state": {"method": "r²SCAN+rVV10", "program": "our DFT code", "energy_above_hull_meV_per_atom": 0, "magnetic_order": "none"}, "notes_on_the_results": {"notes": ["Aligned by the mean electrostatic potential, HSE06's valence-band top lies 0.28 eV below r²SCAN+rVV10's, and its conduction-band bottom 0.02 eV above r²SCAN+rVV10's, whose gap is 2.59 eV with the supercell's settings. These values leave out spin–orbit coupling, which narrows the ground state's gap by 0.25 eV. The chemical potentials are bounded by the crystal's competing phases, calculated in our DFT code with r²SCAN+rVV10 at 0 K. Any lower form of its own formula is ignored.", "p-type limit: −0.26 eV, counted from the valence-band top into the gap, and so inside the band. Only with the Fermi level there would interstitial Na (+) and Te on Na (2+, spin 1/2) cost nothing. In a gap this wide, the error in that edge leaves it open whether p-type doping is hindered. This is in the growth that favours p-type doping most, with chemical potentials, counted from the elements at 0 K, of −1.93 eV for Cs, −1.52 eV for Na and −0.28 eV for Te, in equilibrium with solid Cs₂Te₂ from the Materials Project.", "In that growth, with the Fermi level at the valence-band top, the formation energies, in the order in which the donors would pin it, are 0.26 eV for interstitial Na (+), 0.53 eV for Te on Na (2+, spin 1/2), 0.92 eV for Te on Na (3+), 0.86 eV for the Te vacancy (2+), 0.46 eV for Te on Na (+), 1.54 eV for Te on Cs (3+), 1.08 eV for Te on Cs (2+, spin 1/2), 0.72 eV for Te on Cs (+), 0.77 eV for interstitial Cs (+), 2.45 eV for Cs on Te (3+), 2.63 eV for Na on Te (3+), 2.98 eV for Cs on Te (2+, spin 1/2), 3.00 eV for Na on Te (2+, spin 1/2), 1.89 eV for the Te vacancy (+, spin 1/2), 3.73 eV for Na on Te (+) and 5.00 eV for Cs on Te (+). Where a defect costs more at a greater charge, by these energies it never takes that charge with the Fermi level in the gap. Interstitial Na (+) has 4 Te at 3.32 to 3.41 Å and 4 Cs at 3.37 to 3.41 Å.", "n-type limit: −0.41 eV, counted from the conduction-band bottom into the gap, and so inside the band. Only with the Fermi level there would the Na vacancy (−) cost nothing. In a gap this wide, the error in that edge leaves it open whether n-type doping is hindered. This is in the growth that favours n-type doping most, with chemical potentials, counted from the elements at 0 K, of −0.05 eV for Cs, 0.00 eV for Na and −3.68 eV for Te, in equilibrium with elemental Na and solid Cs₂Te from the Materials Project.", "In that growth, with the Fermi level at the conduction-band bottom, the formation energies, in the order in which the acceptors would pin it, are 0.41 eV for the Na vacancy (−), 0.61 eV for the Cs vacancy (−), 2.81 eV for Te on Cs (3−), 2.23 eV for Na on Te (2−, spin 3/2), 4.50 eV for Te on Na (3−), 1.52 eV for Na on Te (−, spin 1), 3.26 eV for interstitial Te (2−), 3.72 eV for Te on Cs (2−, spin 1/2), 4.50 eV for Te on Na (2−, spin 1/2), 3.95 eV for interstitial Te (−, spin 1/2), 4.47 eV for Te on Cs (−) and 4.55 eV for Te on Na (−). Where a defect costs more at a greater charge, by these energies it never takes that charge with the Fermi level in the gap. Around the Na vacancy (−), its 4 nearest Te (at first 3.14 Å away) move about 0.15 Å outwards, and its 4 nearest Na (at first 3.73 Å away) move about 0.1 Å inwards.", "HSE06 often falls short in a gap this wide. DD-RSH-CAM, a hybrid whose exact exchange follows the crystal's screening in r²SCAN, puts the band edges 3.8 eV apart, by our DFT code and without spin–orbit coupling. With its edges in place of HSE06's, the same defects would give a p-type limit of 0.26 eV and an n-type limit of −0.01 eV. In our tests on four oxides and nitrides, published n-type limits lay within about 0.2 eV of DD-RSH-CAM's, and three p-type ones between the two hybrids'.", "The Te vacancy (2−), the Te vacancy (−), Cs on Te (−) and Na on Te (3−) are left out, since each doesn't hold that charge here, and gives electrons to the conduction band or to distant atoms. A hole or an electron in a wide orbital that is made of a band's own states is taken to move with that band's edge from r²SCAN to HSE06. The formation energies above include that change, which is 0.02 eV for Na on Te (2−, spin 3/2).", "The remaining notes are on the crystal's structure and ground state.", "Learned potentials relaxed some other structures of this formula and put them higher, and DFT didn't calculate them, so one may still be lower."]}, "run_times": {"this_property": ["Our DFT code, r²SCAN single point, 2 runs (6 atoms): 7 s (36 k-points) and 8 s (150 k-points) on 4 vCPUs (AMD EPYC).", "Our DFT code, r²SCAN single point with band energies, 2 runs (6 atoms, 36 k-points): 8 s (bands at 12 k-points) and 12 s (bands at 46 k-points) on 4 vCPUs (AMD EPYC).", "Our DFT code, HSE06 single point with band energies (6 atoms, 75 k-points, bands at 2 k-points): 43 s on 16 vCPUs (Intel Xeon).", "Our DFT code, r²SCAN single point with band energies (6 atoms, 72 k-points, bands at 4 k-points): 13 s on 4 vCPUs (Intel Xeon).", "Our DFT code, r²SCAN DFPT Γ-point phonons, permittivity and Born charges with their ground state (6 atoms, 64 k-points, further k-points of its own for the field's response): 15 s on 16 vCPUs (AMD EPYC).", "pydefect, finite-size charge corrections, 87 runs: 2 to 4 s each on 4 vCPUs, summing to 3.6 min.", "Our DFT code, r²SCAN DFPT permittivity and Born charges with their ground state (6 atoms, 64 k-points, further k-points of its own for the field's response): 21 s on 4 vCPUs (AMD EPYC).", "Our DFT code, RPA@r²SCAN dielectric matrix at one q-point with its ground state (6 atoms, 4 k-points, 989 empty bands, 150 eV screening cutoff): 14 s on 16 vCPUs (AMD EPYC).", "Our DFT code, DD-RSH-CAM single point (6 atoms, 75 k-points): 18 s on 16 vCPUs (AMD EPYC).", "Our DFT code, DD-RSH-CAM's screened stand-in single point with band energies (6 atoms, 75 k-points, bands at 2 k-points): 43 s on 16 vCPUs (Intel Xeon).", "Its runs, timed or not, include those on the perfect crystal, and any on an element, but not those behind its hull of competing phases."]}}